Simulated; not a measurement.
{"formula": "Mn3Ga2O8", "space_group": "C2/m", "property": "Bader charges", "method": {"name": "r²SCAN+U (U = 1.7 eV on Mn), with Bader's analysis of the density", "program": "our DFT code", "known_error": "In our tests on over 100 crystals, our DFT code's and VASP's mean charges of an element differed by 0.01 e in the median, and by about 0.3 e at most, in perchlorates, where our DFT code's match a calculation with all the electrons."}, "notes": ["Sites are numbered by element in the order of the structure's list, and are given only where an element's atoms differ by 0.05 e or more.", "A Bader charge is not an oxidation state: in a salt it's usually smaller, and in an alloy it also counts how the atoms share the space.", "Our own script averages the atoms' charges, and gives any maximum of the density on a bond between two like atoms of a non-metal or metalloid to those atoms.", "The remaining notes are on the crystal's structure and ground state.", "In our tests on oxides, the gap in r²SCAN with a U missed measured ones by 0.5 eV on average, and was about as often too wide as too narrow.", "r²SCAN+U can choose the wrong magnetic order, or give one to a crystal that really has none."], "values": {"mean_charges_e": {"Mn": 1.9, "Ga": 1.99, "O": -1.21}, "charges_of_unlike_sites_e": {"Mn1": 2.0, "Mn2": 1.84, "O1": -1.13, "O2": -1.23, "O3": -1.24}, "mean_basin_volumes_Å3": {"Mn": 7.7, "Ga": 8.0, "O": 12.8}}, "structure": {"cell": {"a": 9.516, "b": 5.592, "c": 5.311, "beta": 92.54}, "sites": [["Mn", "2a", 0, 0, 0], ["Mn", "4h", 0, 0.2524, 0.5], ["Ga", "4i", 0.2942, 0, 0.9292], ["O", "4i", 0.0907, 0, 0.325], ["O", "4i", 0.3928, 0, 0.6389], ["O", "8j", 0.1319, 0.2274, 0.882]], "relaxed_in": "r²SCAN+U (U = 1.7 eV on Mn)", "starting_structure": "a calculated one from the Alexandria database"}, "ground_state": {"method": "r²SCAN+U", "program": "our DFT code", "energy_above_hull_meV_per_atom": 12, "magnetic_order": "antiferromagnetic"}, "run_times": {"this_property": ["Our DFT code, r²SCAN+U single point with Bader charges (26 atoms, 144 k-points, spin-polarised): 73 s on 16 vCPUs (AMD EPYC)."]}}